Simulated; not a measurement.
{"formula": "CuAuGa2O4", "space_group": "P-6m2", "property": "electronic permittivity and Born charges", "method": {"name": "HSE06 perturbation theory, with the ions held, on the structure from r²SCAN", "program": "dft", "known_error": "In our tests of HSE06 on 19 crystals without moments, the electronic permittivity was typically 2% from the measured one, and at worst 35% too low."}, "notes": ["The indices and the reflectance, at normal incidence, hold well below the gap and above the vibrations, and the polarisability is by Clausius and Mossotti's relation. A single permittivity is a mean over directions, and the single index and the reflectance follow from the mean electronic permittivity. The principal indices are listed lowest first, and the birefringence is their spread.", "Tensors have x along a and y in the plane of a and b, and a Born tensor is that of the atom at its site's listed position, with a row for each direction of the field. An element's sites are numbered in the structure's order.", "The structure's stability wasn't tested in HSE06.", "The values leave out spin–orbit coupling.", "The remaining notes are on the crystal's structure and ground state.", "r²SCAN binds monovalent Cu in oxides too weakly against divalent Cu and the metal, by about 0.1 eV for each Cu atom in our test against measurement. So it makes Cu₂O unstable against CuO and Cu, though the real one is stable.", "r²SCAN puts Cu's and Ag's filled d levels too high, so such a compound's gap is typically 0.8 to 1.5 eV too narrow, and can close."], "caution": "Some of these results are doubtful; see the notes after them.", "values": {"electronic_permittivity": 5.77, "refractive_index": 2.4, "principal_refractive_indices": [2.146, 2.52, 2.52], "birefringence": 0.373, "reflectance_below_the_gap": 0.17, "electronic_polarisability_Å3_per_formula_unit": 13.4, "electronic_permittivity_tensor": [[6.35, 0, 0], [0, 6.35, 0], [0, 0, 4.61]], "born_charges_e": [{"site": "Cu", "mean": 1.0, "tensor": [[0.64, 0, 0], [0, 0.64, 0], [0, 0, 1.71]]}, {"site": "Au", "mean": 1.14, "tensor": [[0.76, 0, 0], [0, 0.76, 0], [0, 0, 1.91]]}, {"site": "Ga", "mean": 3.3, "tensor": [[3.47, 0, 0], [0, 3.47, 0], [0, 0, 2.95]]}, {"site": "O1", "mean": -2.18, "tensor": [[-2.07, 0, 0], [0, -2.07, 0], [0, 0, -2.39]]}, {"site": "O2", "mean": -2.19, "tensor": [[-2.1, 0, 0], [0, -2.1, 0], [0, 0, -2.38]]}]}, "structure": {"cell": {"a": 2.986, "c": 11.879}, "sites": [["Cu", "1a", 0, 0, 0], ["Au", "1d", "1/3", "2/3", 0.5], ["Ga", "2i", "2/3", "1/3", 0.2402], ["O", "2g", 0, 0, 0.1556], ["O", "2h", "1/3", "2/3", 0.3236]], "relaxed_in": "r²SCAN", "starting_structure": "a calculated one from the Open Quantum Materials Database"}, "ground_state": {"method": "r²SCAN", "program": "dft", "energy_above_hull_meV_per_atom": 77, "magnetic_order": "none"}, "notes_on_the_results": {"notes": ["Where the gap without exact exchange is narrow or closed, as it is here, HSE06's electronic permittivity can be far off."]}, "run_times": {"this_property": ["HSE06 single point (8 atoms, 72 k-points): 11 s on 16 vCPUs (Intel Xeon).", "HSE06 DFPT permittivity and Born charges with their ground state (8 atoms, 72 k-points, 784-point k-mesh for the field's response in a reduced basis, 2,904-point k-mesh for the sum of the electric susceptibility, 16-point k-mesh for the exact exchange in that response): 11 min on 32 vCPUs (Intel Xeon).", "Together these used 6.0 vCPU-hours."]}}